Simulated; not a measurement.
{"formula": "C18H9BBrF2N3", "space_group": "P-1", "property": "effective masses", "method": {"name": "r²SCAN+rVV10 without spin–orbit coupling or phonons, as the bare bands' conductivity masses, averaged over each edge's carriers at 300 K", "program": "The DFT code and BoltzTraP2 26.3.1"}, "notes": ["A carrier's mass is the harmonic mean over directions.", "The distance to the next band is the least at one k-point, among the states within 0.1 eV of the edge.", "Coordinates of k are in the reciprocal axes of the conventional cell."], "caution": "The crystal's structure or ground state is in some doubt; see the notes after the results.", "structure": {"cell": {"a": 9.139, "b": 9.252, "c": 9.836, "alpha": 86.5, "beta": 72.33, "gamma": 63.81}, "sites": [["C", "2i", 0.0342, 0.1534, 0.4049], ["C", "2i", 0.0484, 0.6418, 0.893], ["C", "2i", 0.071, 0.5409, 0.7807], ["C", "2i", 0.0685, 0.1731, 0.9168], ["C", "2i", 0.0809, 0.4516, 0.2341], ["C", "2i", 0.1071, 0.9843, 0.7282], ["C", "2i", 0.1108, 0.2519, 0.0132], ["C", "2i", 0.1344, 0.028, 0.3003], ["C", "2i", 0.1436, 0.7885, 0.5547], ["C", "2i", 0.1748, 0.0558, 0.8032], ["C", "2i", 0.1809, 0.6532, 0.9274], ["C", "2i", 0.2136, 0.8566, 0.6212], ["C", "2i", 0.2389, 0.3469, 0.1423], ["C", "2i", 0.2447, 0.4486, 0.6981], ["C", "2i", 0.2584, 0.2442, 0.0312], ["C", "2i", 0.3486, 0.5576, 0.8492], ["C", "2i", 0.3533, 0.0024, 0.7625], ["C", "2i", 0.377, 0.4554, 0.7331], ["H", "2i", 0.075, 0.5272, 0.3175], ["H", "2i", 0.0945, 0.2038, 0.4538], ["H", "2i", 0.2251, 0.6906, 0.4713], ["H", "2i", 0.2728, 0.978, 0.2648], ["H", "2i", 0.351, 0.8132, 0.5928], ["H", "2i", 0.3538, 0.3416, 0.1568], ["H", "2i", 0.3858, 0.1642, 0.9641], ["H", "2i", 0.457, 0.5572, 0.8726], ["H", "2i", 0.508, 0.3803, 0.6698], ["B", "2i", 0.2, 0.8033, 0.1316], ["N", "2i", 0.0664, 0.9595, 0.2357], ["N", "2i", 0.1056, 0.7681, 0.0445], ["N", "2i", 0.5002, 0.9601, 0.7265], ["Br", "2i", 0.2968, 0.3193, 0.5317], ["F", "2i", 0.2601, 0.6772, 0.217], ["F", "2i", 0.3356, 0.829, 0.0446]], "relaxed_in": "r²SCAN+rVV10", "starting_structure": "a measured one from the Crystallography Open Database"}, "values": {"electron_mass_mₑ": 5.4, "electron_masses_by_direction_mₑ": {"at 20° from [011]": 2.5, "at 9° from [1−10]": 8.7, "at 18° from [11−1]": 27}, "electron_density_of_states_mass_mₑ": 6.7, "effective_density_of_conduction_states_at_300_K_per_cm3": 4.4e+20, "conduction_bottom_at": "near k = (0.25, 0.29, −0.38)", "distance_to_the_next_conduction_band_eV": 0.05, "hole_mass_mₑ": 3.3, "hole_masses_by_direction_mₑ": {"at 15° from [011]": 1.3, "at 15° from [1−10]": 12, "at 2° from [11−1]": 14}, "hole_density_of_states_mass_mₑ": 6.1, "effective_density_of_valence_states_at_300_K_per_cm3": 3.8e+20, "valence_top_at": "near k = (0.35, 0.17, 0.16)", "distance_to_the_next_valence_band_eV": 0.0}, "ground_state": {"method": "r²SCAN+rVV10", "program": "dft", "energy_above_hull_meV_per_atom": 266, "magnetic_order": "none"}, "notes_on_the_results": {"notes": ["The remaining notes are on the crystal's structure and ground state.", "Its volume ends 5% smaller than in the measured structure from which it began. The calculation leaves out thermal and zero-point expansion.", "In our tests on crystals of molecules, so narrow a gap in r²SCAN+rVV10 was typically 25 to 40% narrower than HSE06's, which may itself be too narrow."], "on_the_method": {"known_error": "We have no test on crystals of molecules or on bands as narrow as its electrons' and holes', whose masses depend strongly on the functional, and whose real carriers often hop as small polarons."}}, "run_times": {"this_property": ["r²SCAN+rVV10 single point with band energies, 6 runs (68 atoms, 18 k-points): from 15 s (bands at 2 k-points) to 3.6 min (bands at 320 k-points) on 16 vCPUs (Intel Xeon), summing to 9.4 min.", "BoltzTraP2, band interpolation and Boltzmann transport (68 atoms, 4 bands, 580 irreducible k-points): 5 s on 4 vCPUs (AMD EPYC).", "Together these used 2.5 vCPU-hours."]}}